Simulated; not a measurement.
{"formula": "BaSnS3", "space_group": "Pnma", "property": "point defect", "of": {"defect": "Sn on Ba's site"}, "method": {"name": "r²SCAN+rVV10 supercell at one k-point, searched from several starting structures in PBEsol, corrected for its size, and set against HSE06's band edges", "program": "VASP 6.6.1, with our DFT code for the band edges and the permittivity, and pydefect 0.10.1 for the correction"}, "notes": ["Charges from +2 to 0 were calculated, in a supercell of 80 atoms whose images lie 11.6 Å apart. There, at one mean-value k-point, away from Γ, VASP relaxed ten defect structures with PBEsol, and then, with r²SCAN+rVV10, the best at each charge that the defect held. A relaxation stops, often at its first step in the second functional, once it is predicted to gain under 4 meV more in the first or 8 meV in the second, and that gain is counted. One that runs out of steps may have up to 50 meV left. The size correction (after Kumagai and Oba) uses a static permittivity of 12 to 20 by axis.", "Only the nearest neighbours are listed, so longer bonds may be left out.", "The remaining notes are on the crystal's structure and ground state.", "The gap in r²SCAN+rVV10 is typically 20 to 30% too narrow, by our tests."], "caution": "Some of these results are doubtful; see the notes after them.", "structure": {"cell": {"a": 8.533, "b": 3.933, "c": 14.56}, "sites": [["Ba", "4c", 0.0775, 0.25, 0.174], ["Sn", "4c", 0.3322, 0.25, 0.9427], ["S", "4c", 0.21, 0.25, 0.7903], ["S", "4c", 0.3387, 0.25, 0.5025], ["S", "4c", 0.4719, 0.25, 0.1011]], "relaxed_in": "r²SCAN+rVV10", "starting_structure": "a calculated one from the Materials Project"}, "values": {"host_band_gap_eV": 1.69, "stable_charges": [0], "further_charges_may_be_stable": true, "transition_levels": [], "formation_energy_with_fermi_level_at_valence_band_top_eV": {"0": 0.06}, "formation_energy_with_fermi_level_in_mid_gap_eV": 0.06, "growth_for_these_energies": {"favours_the_defect": "most", "chemical_potentials_from_elements_at_0_K_eV": {"Sn": -0.52, "Ba": -4.77}, "in_equilibrium_with": ["solid Sn₂S₃ from the Materials Project"]}, "opposite_growth": {"chemical_potentials_from_elements_at_0_K_eV": {"Sn": -1.43, "Ba": -4.91}, "in_equilibrium_with": ["solid Ba₂SnS₄ from the Materials Project", "solid Ba₂SnS₅ (structure by analogy)"], "adds_to_formation_energy_eV": 0.78}}, "ground_state": {"method": "r²SCAN+rVV10", "program": "our DFT code", "energy_above_hull_meV_per_atom": 0, "magnetic_order": "none"}, "notes_on_the_results": {"notes": ["Aligned by the mean electrostatic potential, HSE06's valence-band top lies 0.37 eV below r²SCAN+rVV10's, and its conduction-band bottom 0.16 eV above r²SCAN+rVV10's, whose gap is 1.16 eV with the supercell's settings. These values leave out spin–orbit coupling, which hardly changes the ground state's gap. Unless it is said below, a deep level stays put while those edges move, so its depth changes by that edge's shift.", "The defect is neutral at every Fermi level, with no level in the gap.", "At a charge of 0, it has 6 S at 2.69 to 3.43 Å, where Ba had 9 S at 3.17 to 3.53 Å (of which 3 S are now 3.56 to 4.18 Å away), and lies 0.6 Å off the site.", "No run was made at a negative charge, since the search stops where PBEsol shows no level of the defect's own for more electrons, so such a state isn't ruled out."], "on_the_method": {"known_error": "This sort of defect wasn't checked systematically, but donors' levels deeper than 0.1 eV were 0.4 eV from measured ones on average, and anion vacancies' 0.6 eV; formation energies were 0.5 eV off for Schottky and Frenkel pairs, nearly all in halides, and a like calculation of neutral oxygen vacancies was 0.8 eV off."}}, "run_times": {"this_property": ["Our DFT code, r²SCAN single point, 2 runs (20 atoms): 16 s (20 k-points) and 21 s (84 k-points) on 4 vCPUs (AMD EPYC).", "Our DFT code, r²SCAN single point with band energies, 2 runs (20 atoms, 20 k-points): 7 s (bands at 25 k-points) and 12 s (bands at 46 k-points) on 16 vCPUs (AMD EPYC).", "Our DFT code, r²SCAN single point with band energies (20 atoms, 20 k-points, bands at 7 k-points): 9 s on 4 vCPUs (AMD EPYC).", "Our DFT code, HSE06 single point with band energies (20 atoms, 32 k-points, bands at 4 k-points): 2.7 min on 32 vCPUs (AMD EPYC).", "Our DFT code, r²SCAN single point with band energies (20 atoms, 42 k-points, bands at 4 k-points): 19 s on 4 vCPUs (AMD EPYC).", "Our DFT code, r²SCAN DFPT Γ-point phonons, permittivity and Born charges with their ground state (20 atoms, 48 k-points, further k-points of its own for the field's response): 87 s on 16 vCPUs (AMD EPYC).", "pydefect, finite-size charge corrections, 5 runs: 2 s each on 4 vCPUs (AMD EPYC), summing to 10 s.", "Its runs, timed or not, include those on the perfect crystal, and any on an element, but not those behind its hull of competing phases."]}}